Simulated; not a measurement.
{"material": "amorphous Ge₃₈Sn₅Se₅₇", "nominal_atomic_percent": {"Ge": 38.0, "Se": 57.0, "Sn": 5.0}, "how_its_cells_were_made": "A learned potential (a NEP) cooled 6 melts of about 100 atoms (starting temperature 1200 K) at 0.7 K/ps, under 0.3 GPa, and another, PET-MAD, annealed them. VASP, in r²SCAN+rVV10 without spin, then relaxed each glass's atoms and volume at 0 K. The melts were cooled under a load, which was chosen to bring six trial glasses near their measured densities. So fast a quench leaves more disorder than a real glass has, and the composition may really crystallise or unmix.", "cell": "Number 3 of 6. One cell's values scatter about the glass's.", "atoms_in_the_cell": {"Ge": 38, "Se": 57, "Sn": 5}, "structure": {"method": "A learned potential's quench, last relaxed in r²SCAN+rVV10 by our DFT code.", "cubic_cell_side_angstrom": 14.072, "positions_angstrom": {"Ge": [[6.36, 2.77, 13.27], [0.05, 12.68, 2.43], [2.59, 10.42, 6.09], [10.22, 4.44, 4.84], [2.15, 7.78, 11.16], [2.8, 0.27, 5.22], [3.09, 2.86, 0.44], [7.06, 14.05, 11.29], [8.8, 4.61, 0.85], [11.21, 1.07, 3.42], [12.3, 6.0, 8.48], [11.35, 13.02, 4.64], [5.29, 11.1, 4.25], [13.3, 4.16, 10.02], [0.7, 6.14, 13.97], [12.49, 3.85, 0.32], [11.1, 7.26, 0.52], [8.42, 6.84, 7.65], [2.21, 2.29, 8.11], [5.9, 4.67, 7.96], [13.02, 10.72, 0.89], [3.8, 3.62, 4.78], [11.84, 9.8, 8.03], [5.62, 5.49, 1.46], [2.7, 6.98, 7.56], [10.08, 12.94, 6.75], [1.42, 0.5, 10.74], [7.96, 9.03, 2.58], [1.02, 9.72, 13.93], [6.87, 11.05, 10.93], [11.48, 7.6, 2.96], [13.33, 6.84, 6.33], [7.0, 2.08, 5.56], [1.59, 1.74, 2.26], [3.39, 11.97, 11.63], [13.26, 0.95, 1.92], [8.29, 13.08, 3.54], [13.25, 0.44, 8.06]], "Se": [[3.57, 4.64, 2.34], [9.34, 7.47, 3.93], [6.83, 9.39, 4.86], [1.05, 7.79, 8.99], [11.17, 7.95, 9.39], [9.01, 0.97, 2.41], [10.83, 4.18, 1.99], [11.38, 2.37, 5.38], [9.67, 10.7, 7.51], [11.02, 3.65, 10.84], [5.76, 7.84, 1.67], [4.24, 8.69, 7.06], [1.51, 2.66, 4.51], [11.31, 9.37, 13.66], [12.49, 5.92, 13.0], [2.41, 13.47, 2.73], [13.65, 12.59, 4.85], [6.91, 12.83, 9.29], [3.73, 5.25, 8.83], [10.54, 0.34, 8.5], [2.05, 13.75, 8.61], [1.52, 6.29, 5.62], [9.98, 11.43, 3.43], [12.73, 9.62, 3.1], [5.84, 12.47, 12.7], [1.98, 13.6, 12.81], [9.2, 0.05, 12.21], [7.8, 13.5, 5.89], [5.7, 5.07, 13.19], [13.1, 0.64, 10.57], [5.3, 9.54, 10.14], [1.4, 7.85, 1.33], [2.33, 2.65, 10.57], [3.28, 9.99, 3.59], [4.46, 12.18, 6.17], [6.76, 5.65, 6.02], [4.9, 1.39, 4.24], [8.91, 6.76, 13.92], [5.17, 1.49, 0.73], [13.76, 2.97, 7.83], [6.04, 2.08, 11.01], [0.17, 8.92, 11.91], [3.32, 10.5, 13.72], [7.31, 4.41, 2.68], [8.89, 10.19, 11.66], [12.01, 12.5, 13.64], [6.26, 12.39, 2.49], [13.12, 9.19, 6.11], [7.41, 5.5, 9.62], [12.56, 1.58, 13.78], [10.25, 5.01, 7.34], [8.72, 2.75, 13.51], [0.35, 4.45, 1.54], [1.98, 5.52, 12.15], [13.3, 11.32, 8.97], [5.76, 2.31, 7.69], [12.48, 5.8, 4.28]], "Sn": [[9.08, 3.12, 9.17], [4.68, 7.61, 4.41], [11.37, 12.46, 10.56], [4.58, 8.33, 12.4], [9.28, 11.85, 13.85]]}}, "density": {"method": "The volume that VASP's r²SCAN+rVV10 gave after the learned potential's quench.", "known_error": "It was about 4% under the measured density in 32 chalcogenide glasses and films.", "g_per_cm3": 4.68}, "thermal_conductivity": {"method": "Calculated by the harmonic theory of Allen and Feldman, in r²SCAN+rVV10 without spin, by our plane-wave PAW DFT code. That relaxed the cell's atoms again at its volume, to 0.003 eV/Å, and found its force constants by perturbation theory, at 300 eV and Γ. They were interpolated to 4×4×4 wavevectors, with the long-ranged forces of the Born charges. A mode's diffusivity sums its couplings to the others by the heat flux, and we gave that sum's delta function a Gaussian's standard deviation of 0.41 meV, which is four spacings of the lower half of the modes. The modes have Bose–Einstein statistics, and the structure is frozen at every temperature. Anharmonicity, the long free paths of sound waves, any electrons' heat and a film's interfaces are left out.", "known_error": "It usually reads low, and it failed its check on changes. For about 35 chalcogenide glasses and films at room temperature, it gave a median of about 0.75 of the measured value, and 0.6 to 1.15 for eight in ten. Most bulk selenides read about 0.7, as did Ge₂Sb₂Te₅, the best-measured film, while one laboratory's films and two Te-rich glasses mostly read high. It followed the changes among bulk Ge–Ga–Se glasses, but among like tellurides it did worse than assuming none. Other temperatures are unchecked, and many such glasses soften or crystallise below 600 K.", "at_300_k_w_per_m_k": 0.173, "along_x_y_and_z_at_300_k_w_per_m_k": [0.192, 0.195, 0.133], "by_temperature_w_per_m_k": {"100 K": 0.154, "150 K": 0.165, "200 K": 0.17, "250 K": 0.172, "300 K": 0.173, "400 K": 0.175, "500 K": 0.175, "600 K": 0.176}}, "dielectric_response": {"method": "Perturbation theory in r²SCAN+rVV10 by our DFT code, on one shifted k-point, with the ions' part from the harmonic modes at Γ. One soft mode can dominate that part in a cell.", "known_error": "These weren't checked against measurements, and defect levels in a quenched cell's gap can inflate them. In 99 chalcogenide cells the electronic constant was a median 6% above that of a method in VASP, and the static one 9%. In this cell, the program warned that the k-points may be too few for this response.", "electronic_dielectric_constant": 8.93, "static_dielectric_constant": 15.8, "mean_born_charges_e": {"Ge": 2.19, "Se": -1.7, "Sn": 2.79}}, "run_times": ["r²SCAN+rVV10 relaxation, perturbation theory with a field and Allen–Feldman sums in our DFT code (100 atoms): 951 s on 16 vCPUs (AMD EPYC)."]}